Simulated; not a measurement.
{"formula": "CsAsSe2", "space_group": "Pbca", "property": "band gap", "method": {"name": "HSE06, without phonons or spin–orbit coupling, but for the values that name the coupling", "program": "dft", "known_error": "In our tests on 150 semiconductors to which it gave 1 to 4 eV, HSE06 missed the measured gap by 0.3 eV on average, and was up to about 1 eV too narrow in ionic ones."}, "notes": ["HSE06's band edges were sought on its k-mesh, at points where the ground state's bands lie at or near their edges, and where its own levels pointed to a narrower gap. So a place that symmetry doesn't fix is usually taken from those bands, and is only rough.", "Coordinates of k are in the reciprocal axes of the conventional cell.", "The remaining notes are on the crystal's structure and ground state.", "A real form can lie above another if it is made at high pressure or temperature. DFT can also misrank two forms, as r²SCAN puts rutile above anatase, and hcp Co above bcc."], "values": {"band_gap_eV": 2.0, "gap_type": "indirect", "valence_top_at": "Γ", "conduction_bottom_at": "near k = (0.27, 0, 0)", "least_direct_gap_eV": 2.14, "least_direct_gap_at": "Γ", "band_gap_with_spin_orbit_eV": 1.98}, "structure": {"cell": {"a": 6.806, "b": 9.651, "c": 16.533}, "sites": [["Cs", "8c", 0.1352, 0.1953, 0.0767], ["As", "8c", 0.2379, 0.0294, 0.2847], ["Se", "8c", 0.0155, 0.6323, 0.7153], ["Se", "8c", 0.1353, 0.029, 0.4184]], "relaxed_in": "r²SCAN+rVV10", "starting_structure": "a measured one from the Crystallography Open Database"}, "ground_state": {"method": "r²SCAN+rVV10", "program": "dft", "energy_above_hull_meV_per_atom": 7, "band_gap_eV": 1.55, "magnetic_order": "none"}, "notes_on_the_results": {"notes": ["At their nearest, the two edges' k-points lie 0.25 Å⁻¹ apart.", "The gap with spin–orbit coupling is HSE06's, less the 0.02 eV that the coupling takes from the gap in r²SCAN on this structure.", "The remaining notes are on the crystal's structure and ground state.", "The crystal lies 7 meV per atom above another structure of this formula, a measured one (COD 2208447) in space group P2_1/c."]}, "run_times": {"this_property": ["HSE06 single point with band energies (32 atoms, 6 k-points, bands at 8 k-points): 48 s on 32 vCPUs (AMD EPYC).", "r²SCAN single point (32 atoms, 12 k-points): 24 s on 4 vCPUs (AMD EPYC).", "r²SCAN single point (32 atoms, 40 k-points): 21 s on 16 vCPUs (AMD EPYC).", "r²SCAN single point with band energies, 2 runs (32 atoms, 12 k-points): 23 s (bands at 18 k-points) and 31 s (bands at 39 k-points) on 16 vCPUs (AMD EPYC).", "r²SCAN+SOC single point with band energies (32 atoms, 12 k-points, with a search for the band edges over many further k-points): 68 s on 16 vCPUs (AMD EPYC).", "Together these used 65 vCPU-minutes.", "Of these, the runs added for a study of the band edges with spin–orbit coupling (methods run: r²SCAN, r²SCAN+SOC) used 40 vCPU-minutes.", "A calculation may also rest on runs that weren't added for it."]}}